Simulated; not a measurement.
{"formula": "SrLa3Y2Te6", "space_group": "C2/m", "property": "orbital make-up of the electronic states", "method": {"name": "r²SCAN+rVV10, with Löwdin's projections of the states", "program": "our DFT code", "known_error": "In our tests on 61 crystals, our DFT code and VASP agreed within 0.05 eV on a centre and 1 point on a share nine times in ten, but another choice of orbitals often changes a share by 10 to 60% of itself, and typically moves a centre by 0.1 eV, or by 0.3 for an early metal's d and 0.7 for a metal's p."}, "notes": ["Our DFT code projects the states on free atoms' orbitals, made orthogonal by Löwdin's method, and our own script averages over energy, so counts and shares are approximate.", "A shell's centre is the mean energy of the middle 80% of its filled states, over all its element's atoms, and its marks are the means around their 10% and 90% points. Its count includes its share of the bonds, so a formally empty shell has one too.", "Energies are from the Fermi level, and states are counted down to −12 eV, or −17 for La 5d, Y 4d, Te 5s and Te 5p. A shell may have gaps between its marks, so its centre is a mean and needn't be a level. Weight in a distant band can pull a mark far out, and the centre too.", "Densities of states are of both spins, and are converged to about 5%, except beside narrow peaks and in dips. Those at the Fermi level are averaged over about 0.1 eV, so beside a steep edge they take in its tail.", "The rest of the states lies in shells that aren't named, such as most elements' outer s, or in no orbital, as between the atoms. Most metals' empty p shells aren't projected on, so their neighbours' counts and shares take in part of that weight.", "The empty d shell of Sr is projected on for the shares, and not for the counts.", "The d shells of Sr, La and Y are wide enough to take in part of the neighbours' states, so their weight in the filled states and at the Fermi level can be too high.", "The f shell of La is empty in the free atom, so its count is mixed in from other states, and its weight in the filled states and at the Fermi level depends much on the projection.", "These states are calculated without spin–orbit coupling, which would split Te 5p."], "values": {"filled_shells": {"La 5d": {"electrons_per_atom": 2.3, "centre_eV": null, "lower_mark_eV": null, "upper_mark_eV": -0.2}, "La 4f": {"electrons_per_atom": 0.2, "centre_eV": -2.04, "lower_mark_eV": -4.3, "upper_mark_eV": -0.1}, "Y 4d": {"electrons_per_atom": 2.2, "centre_eV": null, "lower_mark_eV": null, "upper_mark_eV": -0.3}, "Te 5s": {"electrons_per_atom": 1.6, "centre_eV": -12.46, "lower_mark_eV": -12.8, "upper_mark_eV": -12.2}, "Te 5p": {"electrons_per_atom": 4.6, "centre_eV": -4.16, "lower_mark_eV": -5.3, "upper_mark_eV": -3.3}}, "states_at_the_fermi_level_per_eV_per_atom": 0.61, "mean_states_per_eV_per_atom_in_ranges_from_the_fermi_level": {"−1.5 to 0 eV": 0.28, "−0.3 to 0 eV": 0.47, "0 to 0.3 eV": 0.65, "0 to 1.5 eV": 2.25}, "shares_at_the_fermi_level_percent": {"La 5d": 46, "Y 4d": 26, "La 4f": 10, "Te 5p": 6, "Sr 4d": 5, "the rest": 6}, "states_at_the_fermi_level_per_eV_per_atom_of_its_element": {"Sr 4d": 0.39, "La 5d": 1.12, "La 4f": 0.24, "Y 4d": 0.94, "Te 5s": 0.005, "Te 5p": 0.078}}, "structure": {"cell": {"a": 19.693, "b": 4.489, "c": 9.057, "beta": 103.89}, "sites": [["Sr", "2a", 0, 0, 0], ["La", "2c", 0, 0, 0.5], ["La", "4i", 0.3363, 0, 0.1728], ["Y", "4i", 0.3307, 0, 0.6605], ["Te", "4i", 0.1684, 0, 0.0954], ["Te", "4i", 0.1695, 0, 0.5738], ["Te", "4i", 0.4933, 0, 0.747]], "relaxed_in": "r²SCAN+rVV10", "starting_structure": "a calculated one from the Alexandria database"}, "ground_state": {"method": "r²SCAN+rVV10", "program": "our DFT code", "energy_above_hull_meV_per_atom": 35, "magnetic_order": "none"}, "notes_on_the_results": {"notes": ["Part of La 5d lies far down, among the s bands, which pull its lower mark down to −8.7 eV, and can pull its centre too, which comes out at −3.08 eV, so neither is given as a value.", "Part of Y 4d lies far down, among the s bands, which pull its lower mark down to −8.8 eV, and can pull its centre too, which comes out at −3.21 eV, so neither is given as a value.", "Within 1.5 eV of the Fermi level the density of states, per eV and atom and averaged over about 0.1 eV, is highest (6.48) at +1.35 eV. Within 1.5 eV of the Fermi level it is lowest (0.034) at the lower end of that range."]}, "run_times": {"this_property": ["Our DFT code, r²SCAN+rVV10 single point with density of states, 2 runs (12 atoms, 256 k-points, 1,800-point k-mesh for the density of states): 2.0 min each on 16 vCPUs (AMD EPYC).", "Of these, the runs added for the analysis of the shells (methods run: r²SCAN+rVV10) used 33 vCPU-minutes.", "Of these, the runs added for the analysis of the Fermi level (methods run: r²SCAN+rVV10) used 33 vCPU-minutes.", "A calculation may also rest on runs that weren't added for it."]}}